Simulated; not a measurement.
{"material": "Hf0.25Zr0.75O2 with La on 12.5% of the cation sites and compensating vacancies on 3.12% of the O sites, stress-free", "series": ["Fluorite oxides with 4 La on cation sites and 2 anion vacancies, in a cell of 32 formula units, stress-free: the host changes", "Hf0.25Zr0.75O2 with 4 X on cation sites and 2 anion vacancies, in a cell of 32 formula units, stress-free: the element X changes", "Hf0.25Zr0.75O2 with 2n La on cation sites and n anion vacancies, in a cell of 32 formula units, stress-free: the number n changes"], "method": "Plane-wave PAW DFT in our DFT code, with static nuclei, in a neutral periodic cell of 32 formula units, Zr21Hf7La4O62. Structures were searched with the learned potential PET-MAD, which also proposed the steps, and relaxed on r²SCAN+rVV10's forces at the k-point (¼, ¼, ¼). Values in r²SCAN, PBEsol and LDA are each relaxed again in that functional, on its own lattice, and HSE06's are single points on the r²SCAN+rVV10 structures. Energies, gaps and charges are taken on four k-points that include Γ, after a search for lower electronic states, which also tries spin in the main method, and in the others if the gap is narrow. A gap is between the last filled and the first empty level there, a defect's included. The smooth cutoff is centred at 570 eV, or 510 eV in HSE06. The cell's edges are free and its angles held. The polar phase's long axis is a, its polar and spacer layers alternate along b, and its polar axis is c. Space groups are those of the pure oxides. The starting state was tested for a plateau by relaxing its atoms further, towards 0.001 eV/Å, and then its cell if they moved, and any fall of over 0.5 meV per formula unit was kept. The reversed states and any minimum on a route weren't tested so. The cations are in one fixed quasi-random arrangement. Coordinations are Hoppe's effective ones, with their weighted bond lengths. The dopants' and vacancies' sites aren't searched again in the reversed state, so it can differ in energy. Uniform reversal is a climbing elastic band on which the rows of anions along c are held in step, as is the ions' net shift along a and b. The atoms are otherwise free. A barrier is its top over the starting state. That top wasn't tested for a second unstable direction, so a lower way may lie beside it. The polarisation is half the charge that a reversal moves along c, by Berry phases. Those phases, and the images' and the reversed state's energies, are at (¼, ¼, ¼). The steepest slope is the field along c at which the band's own path would run downhill throughout. Nothing is relaxed in a field, so it only estimates the intrinsic coercive field. Real films switch by nuclei and moving walls, at lower fields. The free path holds no atoms, and its barrier depends on the cell's size. It was searched with PET-MAD, on which its way between the saddles rests. The other methods have only the saddle that is highest in the main one.", "known_errors": ["The checks against measurements give mean differences, for r²SCAN+rVV10 unless another method is named. Our marks were set beforehand. A value's is in brackets, and changes between compositions or stresses have to be within 50% of their size, with 80% going the right way.", "The polarisation by the tetragonal route, against spontaneous ones inferred from Y-doped HfO2 films: 12% off on 3 values (mark 20%). This met our marks.", "That polarisation, against √3 times the remanent one of (111) HfO2 films with Ce, Y or Zr: 2.1 times as large on 5 values (mark 20%); the changes are 46% off; 2 of 2 go the right way. This missed our marks. A remanent value counts only the part of a film that is polar and switches.", "The steepest slope of a uniform reversal's energy against its polarisation, on the route where it's least, against the coercive fields along c of (111) HfO2 films with Ce, Y or Zr: 7.7 times as large on 5 values (mark 50%). This missed our marks. Films switch by nuclei and moving walls.", "Barriers have no measured values. Other dopants weren't checked, nor the effects of vacancies or strain.", "VASP's r²SCAN+rVV10 differs by 4% on 22 barriers (of 74 meV per formula unit on average).", "In undoped crystals, on 24 barriers (of 106 meV per formula unit on average), the differences from the RPA are 5% for r²SCAN+rVV10, 7% for r²SCAN, 5% for PBEsol, 9% for LDA and 12% for HSE06.", "The free path is searched twice, the second time harder, and the lower sound one is kept. ", "Our DFT code warns that the Berry phases' mesh is coarse, but 2×2×4 k-points changed 15 polarisations by 0.3% at most.", "Another quasi-random arrangement of the dopants changed 48 uniform barriers by 11% on average, and 37 meV per formula unit at most."], "doubts": ["Some of these results are doubtful; see the notes after them."], "starting_state": {"r²SCAN+rVV10": {"a_b_c_A": [5.266, 5.13, 5.186], "volume_per_cation_site_A3": 35.02, "by_element": {"La": {"coordination": 7.3, "bond_A": 2.428, "bader_charge_e": 2.15}, "Zr": {"coordination": 6.5, "bond_A": 2.148, "bader_charge_e": 2.68}, "Hf": {"coordination": 6.5, "bond_A": 2.123, "bader_charge_e": 2.72}, "O": {"coordination": 3.3, "bond_A": 2.157, "bader_charge_e": -1.35}}, "mean_anion_shifts_from_fluorite_A": {"tetragonal_along_a": 0.26, "polar_along_c": 0.179, "antipolar_along_c": 0.169}}, "gap_eV": {"r²SCAN+rVV10": 4.04, "HSE06": 5.16}}, "uniform_reversal": {"by the tetragonal structure": {"motion": "The threefold oxygens go back through their fluorite sites, and the same layers end polar.", "no_band_to_a_reversed_state": "In r²SCAN+rVV10 the reversed state relaxed to a structure nearer to the cubic phase. It ended 0.40 Å rms from the pure cubic phase, with 8 atoms over 0.7 Å from its sites, and 39% of the way to the antipolar phase.", "r²SCAN+rVV10": {"tetragonal_minimum": "a distorted one, in which only 57% of the Hf and Zr that could have eight bonds keep them", "anions'_mean_travel_against_the_cations_A": 0.132, "effective_charge_of_an_anion_over_that_travel_e": -1.99, "images": {"charge_switched_uC_per_cm2": [0.0, 3.4, 6.7, 9.7, 15.3, 20.0, 23.3], "energy_meV_per_formula_unit": [0.0, 3.3, 8.0, 9.7, 3.7, -7.8, -12.5], "largest_force_left_eV_per_A": 0.03}}, "top": {"r²SCAN+rVV10": {"a_b_c_A": [5.242, 5.145, 5.19], "volume_per_cation_site_A3": 34.99, "by_element": {"La": {"coordination": 7.5, "bond_A": 2.43, "bader_charge_e": 2.15}, "Zr": {"coordination": 6.5, "bond_A": 2.148, "bader_charge_e": 2.68}, "Hf": {"coordination": 6.2, "bond_A": 2.112, "bader_charge_e": 2.72}, "O": {"coordination": 3.2, "bond_A": 2.156, "bader_charge_e": -1.35}}, "mean_anion_shifts_from_fluorite_A": {"tetragonal_along_a": 0.226, "polar_along_c": 0.118, "antipolar_along_c": 0.087}}, "gap_eV": {"r²SCAN+rVV10": 4.27, "HSE06": 5.37}}}, "with the layers changing roles": {"motion": "The spacer layers turn polar as the polar ones turn into spacers. Halfway is the Pbcn structure, or the tetragonal one where the antipolar shift vanishes.", "no_band_to_a_reversed_state": "In r²SCAN+rVV10 the reversed state relaxed to a structure nearer to the tetragonal phase. It ended 0.34 Å rms from the pure tetragonal phase, with 2 atoms over 0.7 Å from its sites, and 16% of the way to the antipolar phase."}, "across the cation planes": {"motion": "The threefold oxygens go on through a plane of cations, by the Pbcm structure. That moves charge the opposite way to the other two routes.", "barrier_meV_per_formula_unit": {"r²SCAN+rVV10": 173.6, "r²SCAN": 180.3, "HSE06": 197.8}, "polarisation_uC_per_cm2": {"r²SCAN+rVV10": 74.9, "r²SCAN": 75.4}, "steepest_slope_as_a_field_there_and_back_MV_per_cm": {"r²SCAN+rVV10": [15.8, 15.6], "r²SCAN": [15.2, 16.3]}, "reversed_state's_energy_meV_per_formula_unit": {"r²SCAN+rVV10": 29.0, "r²SCAN": 28.0}, "r²SCAN+rVV10": {"anions'_mean_travel_against_the_cations_A": 0.851, "effective_charge_of_an_anion_over_that_travel_e": -1.99, "images": {"charge_switched_uC_per_cm2": [0.0, 7.3, 13.6, 22.2, 33.6, 47.1, 62.4, 80.1, 95.6, 109.5, 122.4, 133.9, 142.6, 149.8], "energy_meV_per_formula_unit": [0.0, 13.0, 35.1, 58.6, 91.9, 129.4, 162.2, 173.5, 164.6, 136.9, 95.2, 59.1, 37.0, 29.0], "largest_force_left_eV_per_A": 0.08}}, "top": {"r²SCAN+rVV10": {"a_b_c_A": [5.328, 5.063, 5.136], "volume_per_cation_site_A3": 34.64, "by_element": {"La": {"coordination": 6.6, "bond_A": 2.41, "bader_charge_e": 2.13}, "Zr": {"coordination": 6.1, "bond_A": 2.133, "bader_charge_e": 2.66}, "Hf": {"coordination": 5.7, "bond_A": 2.09, "bader_charge_e": 2.69}, "O": {"coordination": 3.0, "bond_A": 2.128, "bader_charge_e": -1.34}}, "mean_anion_shifts_from_fluorite_A": {"tetragonal_along_a": 0.301, "polar_along_c": 0.632, "antipolar_along_c": 0.625}}, "gap_eV": {"r²SCAN+rVV10": 3.6, "HSE06": 4.63}}}}, "lowest_free_path_found": {"search": "PET-MAD relaxed 2 paths, towards 1 reversed state. The one that was kept, by its r²SCAN+rVV10 top, began as the route across the cation planes, taken by single rows of oxygen. It has 11 high summits in PET-MAD, of which r²SCAN+rVV10 refined 1.", "barrier_meV_per_formula_unit": {"r²SCAN+rVV10": 59.1, "r²SCAN": 58.9, "PBEsol": 60.5, "LDA": 66.0, "HSE06": 64.1}, "r²SCAN+rVV10": {"barrier_eV_per_cell": 1.89, "barrier_over_the_lowest_uniform_one": 0.34, "rows_of_oxygen_at_the_top": {"under a fifth of the way": 4, "on their way": 3, "over four fifths of the way": 1}}, "top": {"r²SCAN+rVV10": {"a_b_c_A": [5.286, 5.104, 5.199], "volume_per_cation_site_A3": 35.07, "by_element": {"La": {"coordination": 7.5, "bond_A": 2.457, "bader_charge_e": 2.15}, "Zr": {"coordination": 6.3, "bond_A": 2.137, "bader_charge_e": 2.67}, "Hf": {"coordination": 6.0, "bond_A": 2.103, "bader_charge_e": 2.71}, "O": {"coordination": 3.1, "bond_A": 2.14, "bader_charge_e": -1.35}}, "mean_anion_shifts_from_fluorite_A": {"tetragonal_along_a": 0.294, "polar_along_c": 0.452, "antipolar_along_c": 0.415}}, "gap_eV": {"r²SCAN+rVV10": 4.06, "HSE06": 5.18}}}, "changes": {"from": "Hf0.25Zr0.75O2, stress-free", "the barrier to uniform reversal across the cation planes, in meV per formula unit": {"r²SCAN+rVV10": 35.0, "r²SCAN": 28.3, "HSE06": 25.2, "methods_agree_on_the_sign": "yes among these, but there is no value in PBEsol and LDA"}, "the barrier on the lowest free path found, in meV per formula unit": {"r²SCAN+rVV10": 8.0, "r²SCAN": 8.8, "PBEsol": 11.2, "LDA": 20.3, "HSE06": 14.7, "methods_agree_on_the_sign": "yes", "note": "The two paths lead to different reversed states, by different routes, which the methods can rank differently. The two paths differ in kind, as only one has its rows in step at its top."}, "the polarisation that reverses across the cation planes, in μC/cm²": {"r²SCAN+rVV10": 8.0, "r²SCAN": 7.2, "methods_agree_on_the_sign": "yes among these, but there is no value in PBEsol and LDA"}}, "r²SCAN+rVV10_structure_at_the_top_across_the_cation_planes": {"cell_A": [[10.656, 0.0, 0.0], [0.0, 10.126, 0.0], [0.0, 0.0, 10.272]], "fractional_positions": {"La": "0.0049 0.0013 0.9711; 0.2430 0.5074 0.2191; 0.4961 0.4972 0.4734; 0.4998 0.7648 0.7273", "Zr": "0.0179 0.0060 0.4726; 0.9840 0.2431 0.2286; 0.0116 0.5215 0.9717; 0.0120 0.5063 0.4684; 0.9774 0.7351 0.2207; 0.9757 0.7366 0.7282; 0.2307 0.0103 0.2066; 0.2301 0.0127 0.7315; 0.2578 0.2378 0.9706; 0.2617 0.2402 0.4613; 0.2352 0.5160 0.7218; 0.2708 0.7523 0.9700; 0.5157 0.0226 0.9824; 0.5134 0.0401 0.4621; 0.4908 0.7483 0.2070; 0.7409 0.0236 0.2159; 0.7738 0.2470 0.4709; 0.7288 0.5087 0.2342; 0.7335 0.5025 0.7175; 0.7598 0.7280 0.9707; 0.7562 0.7307 0.4837", "Hf": "0.9915 0.2421 0.7022; 0.2382 0.7287 0.4742; 0.4821 0.2368 0.2242; 0.4833 0.2308 0.7084; 0.5116 0.5122 0.9703; 0.7495 0.0247 0.7294; 0.7629 0.2452 0.9710", "O": "0.1253 0.1697 0.0998; 0.1211 0.1409 0.3446; 0.1293 0.1463 0.5891; 0.1278 0.1665 0.8328; 0.0389 0.4269 0.2560; 0.2050 0.4354 0.4688; 0.0598 0.4229 0.7140; 0.1816 0.4216 0.9720; 0.1147 0.6616 0.0935; 0.1079 0.6603 0.3541; 0.1114 0.6475 0.6012; 0.1233 0.6514 0.8461; 0.0553 0.9196 0.2112; 0.1965 0.9153 0.4713; 0.0528 0.9220 0.7124; 0.2108 0.9446 0.9728; 0.3749 0.1123 0.0949; 0.3702 0.0757 0.3387; 0.3813 0.0690 0.6047; 0.3792 0.1158 0.8444; 0.3071 0.3015 0.2602; 0.4560 0.2675 0.4679; 0.3188 0.3361 0.6786; 0.4245 0.3408 0.9945; 0.3880 0.6184 0.0892; 0.3774 0.6646 0.3550; 0.3541 0.6331 0.6047; 0.3713 0.5946 0.8509; 0.3108 0.8374 0.1887; 0.2987 0.8381 0.7691; 0.4567 0.8366 0.9739; 0.6242 0.1599 0.0926; 0.6316 0.1474 0.3428; 0.6337 0.1388 0.5976; 0.6185 0.1464 0.8401; 0.5447 0.4240 0.2356; 0.7041 0.4259 0.4620; 0.5596 0.4086 0.7312; 0.6825 0.4177 0.9837; 0.6251 0.6441 0.0970; 0.6283 0.6658 0.3416; 0.6322 0.6317 0.6009; 0.6302 0.6360 0.8512; 0.5621 0.9361 0.2012; 0.6082 0.8814 0.5177; 0.7932 0.8330 0.7081; 0.6927 0.9251 0.9291; 0.8619 0.1234 0.0997; 0.8752 0.0979 0.3493; 0.8784 0.0942 0.5954; 0.8691 0.1317 0.8363; 0.8035 0.3278 0.2491; 0.9573 0.3161 0.4804; 0.8107 0.3265 0.6864; 0.9291 0.3443 0.9862; 0.8674 0.5993 0.1040; 0.8680 0.6083 0.3532; 0.8745 0.6017 0.5985; 0.8664 0.5899 0.8446; 0.8083 0.8422 0.2079; 0.9204 0.8394 0.4776; 0.9365 0.7949 0.9498"}}, "notes_on_the_results": {"doubts": ["The cell that is listed as the polar phase is strongly distorted, and lies 38% of the way to the tetragonal phase. The other energies count from it.", "In PBEsol, the reversed state of the route across the cation planes relaxed to a structure nearer to the tetragonal phase. It ended 0.40 Å rms from the pure tetragonal phase, with 6 atoms over 0.7 Å from its sites, and 38% of the way to the polar phase.", "In LDA, the reversed state of the route across the cation planes relaxed to a structure nearer to the tetragonal phase. It ended 0.44 Å rms from the pure tetragonal phase, with 7 atoms over 0.7 Å from its sites, and 41% of the way to the polar phase.", "On the route across the cation planes, in r²SCAN+rVV10 and r²SCAN, an atom ends on another site than its own, as when it fills a vacancy. That hop is part of the route's energies and of the charge that it moves."]}, "run_times": ["tighter r²SCAN+rVV10 relaxations of the phases in our DFT code, 12 runs (94 atoms): 59 to 98 s each on 8 vCPUs (AMD EPYC 9755, Intel Xeon 6975P-C).", "one route's r²SCAN+rVV10 relaxations and elastic bands in our DFT code, with starts and steps from PET-MAD, 3 runs (94 atoms): 543 to 1,203 s each on 8 vCPUs (AMD EPYC 9755, Intel Xeon 6975P-C).", "a search for paths with PET-MAD, and its r²SCAN+rVV10 saddles in our DFT code, 2 runs (94 atoms): 933 to 1,401 s each on 16 vCPUs (AMD EPYC 9755).", "r²SCAN+rVV10 single points in our DFT code, with a search for lower electronic states and Bader charges (94 atoms): 1,918 s on 8 vCPUs (AMD EPYC 9755).", "the phases, bands and saddle relaxed again in r²SCAN, in our DFT code, with steps from PET-MAD (94 atoms): 866 s on 8 vCPUs (AMD EPYC 9755).", "tighter r²SCAN relaxations of the phases in our DFT code (94 atoms): 279 s on 8 vCPUs (AMD EPYC 9755).", "r²SCAN single points in our DFT code, with a search for lower electronic states (94 atoms): 588 s on 8 vCPUs (AMD EPYC 9755).", "the phases, bands and saddle relaxed again in PBEsol, in our DFT code, with steps from PET-MAD (94 atoms): 453 s on 8 vCPUs (AMD EPYC 9755).", "tighter PBEsol relaxations of the phases in our DFT code (94 atoms): 227 s on 8 vCPUs (AMD EPYC 9755).", "PBEsol single points in our DFT code, with a search for lower electronic states (94 atoms): 134 s on 8 vCPUs (AMD EPYC 9755).", "the phases, bands and saddle relaxed again in LDA, in our DFT code, with steps from PET-MAD (94 atoms): 433 s on 8 vCPUs (AMD EPYC 9755).", "tighter LDA relaxations of the phases in our DFT code (94 atoms): 213 s on 8 vCPUs (AMD EPYC 9755).", "LDA single points in our DFT code, with a search for lower electronic states (94 atoms): 149 s on 8 vCPUs (AMD EPYC 9755).", "HSE06 single points in our DFT code, with a search for lower electronic states (94 atoms): 59 s on one H100.", "r²SCAN+rVV10 single points in our DFT code, with a search for lower electronic states and Berry phases (94 atoms): 1,116 s on 8 vCPUs (AMD EPYC 9755).", "r²SCAN single points in our DFT code, with a search for lower electronic states and Berry phases (94 atoms): 824 s on 8 vCPUs (AMD EPYC 9755).", "r²SCAN+rVV10 single points in our DFT code, with a search for lower electronic states, 2 runs (94 atoms): 206 to 282 s each on 8 vCPUs (AMD EPYC 9755)."]}